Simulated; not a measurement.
{"formula": "Ca2TaVO6", "space_group": "P2_1/c", "property": "band gap and magnetic moments under pressure", "method": {"name": "r²SCAN+U (U = 1 eV on V), from cells of slightly less and more volume with the shape and atoms relaxed, at 0 K", "program": "dft", "known_error": "In our tests of r²SCAN on nine mostly stiff crystals without moments, the gap's dE/d ln V was on average 1.0 eV from the measured one and its dE/dP 7 meV per GPa, though a soft crystal's error per GPa can be many times that, and those tests say nothing of a magnet's slopes."}, "notes": ["The slopes leave out spin–orbit coupling, which can change them.", "The remaining notes are on the crystal's structure and ground state.", "In our tests on oxides, the gap in r²SCAN with a U missed measured ones by 0.5 eV on average, and was about as often too wide as too narrow.", "r²SCAN+U can choose the wrong magnetic order, or give one to a crystal that really has none."], "caution": "Some of these results are doubtful; see the notes after them.", "structure": {"cell": {"a": 5.443, "b": 5.566, "c": 9.422, "beta": 125.26}, "sites": [["Ca", "4e", 0.2629, 0.0476, 0.7509], ["Ta", "2a", 0, 0, 0], ["V", "2d", 0.5, 0, 0.5], ["O", "4e", 0.1625, 0.0257, 0.25], ["O", "4e", 0.2476, 0.7129, 0.0484], ["O", "4e", 0.3382, 0.2066, 0.0443]], "relaxed_in": "r²SCAN+U (U = 1 eV on V)", "starting_structure": "a calculated one from the Alexandria database"}, "values": {"gap_slope_with_pressure_meV_per_GPa": -10.7, "gap_slope_with_log_volume_eV": 1.93, "least_direct_gap_slope_with_log_volume_eV": 1.39, "log_moment_slope_with_log_volume": 0.22, "hydrostatic_bulk_modulus_GPa": 180}, "ground_state": {"method": "r²SCAN+U", "program": "dft", "energy_above_hull_meV_per_atom": 0, "band_gap_eV": 1.27, "band_gap_with_spin_orbit_eV": 1.26, "magnetic_order": "antiferromagnetic"}, "notes_on_the_results": {"notes": ["With 2% less and more volume (steps of 0.02 in ln V), and the shape and atoms relaxed, in the same magnetic order, the pressure changes by +3.75 and −3.45 GPa, which is a bulk modulus of 180 GPa. Each 1% of volume changes a by 0.36%, b by 0.32% and c by 0.35%, and the angles too.", "The r²SCAN+U gap changes by −39 meV when squeezed and by +38 meV when stretched, so dE/d ln V is 1.93 eV and dE/dP is −10.7 meV per GPa.", "The least direct gap changes by −28 meV when squeezed and by +28 meV when stretched, so its dE/d ln V is 1.39 eV and its dE/dP is −7.7 meV per GPa.", "The integral of the spin density's size, which is 0.21 μB per atom, changes by −0.44% when squeezed and by +0.44% when stretched, so d ln m/d ln V is 0.22.", "Its elastic constants didn't settle whether the structure is mechanically stable, and these results are for it with its symmetry kept."]}, "run_times": {"this_property": ["r²SCAN+U relaxation in a fixed cell, 11 runs (40 atoms, 96 k-points, spin-polarised): from 3.8 min (3 steps) to 7.3 min (4 steps) on 16 vCPUs (AMD EPYC), summing to 62 min.", "r²SCAN+U single point with band energies, 3 runs (40 atoms, 96 k-points, spin-polarised): from 1.7 min (bands at 45 k-points) to 2.4 min (bands at 46 k-points) on 16 vCPUs (AMD EPYC), summing to 6.1 min.", "Together these used 18 vCPU-hours."]}}